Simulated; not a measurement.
{"formula": "Na3Tl3OsO8", "space_group": "C2/m", "property": "band gap", "method": {"name": "HSE06, without phonons or spin–orbit coupling", "program": "dft", "known_error": "In our one test on a magnet of a 4d or 5d metal HSE06's gap was about 2 eV wider than the measured one, and in 44 magnetic insulators of 3d metals it missed by 0.7 eV on average."}, "notes": ["Whether the gap is direct is judged in the zone of the magnetic cell, which is twice as large as the crystal's primitive cell and folds its bands.", "Spin–orbit coupling, which is left out, may change this gap.", "The remaining notes are on the crystal's structure and ground state.", "The magnetic orders were compared without spin–orbit coupling, which is strong on Os, and can change which is lowest.", "r²SCAN can choose the wrong magnetic order, or give one to a crystal that really has none."], "caution": "Some of these results are doubtful; see the notes after them.", "values": {"band_gap_eV": 0.97, "gap_type": "indirect, but nearly direct", "least_direct_gap_eV": 0.98, "band_gap_with_spin_orbit_eV": null}, "structure": {"cell": {"a": 11.461, "b": 6.847, "c": 11.682, "beta": 108.68}, "sites": [["Na", "2a", 0, 0, 0], ["Na", "2d", 0, 0.5, 0.5], ["Na", "8j", 0.0001, 0.2478, 0.2562], ["Tl", "4e", 0.25, 0.25, 0], ["Tl", "4f", 0.25, 0.25, 0.5], ["Tl", "4i", 0.2462, 0, 0.7469], ["Os", "4i", 0.249, 0, 0.2536], ["O", "4i", 0.1293, 0, 0.856], ["O", "4i", 0.1509, 0, 0.3689], ["O", "4i", 0.3517, 0, 0.1551], ["O", "4i", 0.3596, 0, 0.6284], ["O", "8j", 0.1487, 0.2014, 0.1552], ["O", "8j", 0.1501, 0.2926, 0.639]], "relaxed_in": "r²SCAN", "starting_structure": "a calculated one from the Alexandria database"}, "ground_state": {"method": "r²SCAN", "program": "dft", "energy_above_hull_meV_per_atom": 33, "band_gap_eV": 0.48, "band_gap_with_spin_orbit_eV": 0.4, "magnetic_order": "antiferromagnetic"}, "notes_on_the_results": {"notes": ["HSE06 can hold up moments and open a false gap in a compound of a 4d or 5d metal that is really a metal, as many ruthenates and molybdates are.", "HSE06 with spin–orbit coupling isn't set up here for magnets. The change that the coupling makes in r²SCAN would leave a gap of 0.89 eV, but what it does to this partly filled shell there needn't hold in HSE06.", "The remaining notes are on the crystal's structure and ground state.", "The crystal's relaxation began in space group R-3m with 15 atoms in the primitive cell, and didn't keep that symmetry.", "The pattern of the opposed spins is in doubt, since the order that was lowest in rougher runs seems to lack a change of structure by which the ground state gained.", "Against the structure on which the magnetic orders were first compared, the lowest one's relaxation strains the crystal by up to 1.3% and shifts atoms by up to 0.25 Å.", "The ground state's band edges weren't searched for again with spin–orbit coupling, so its gap with that may be too wide."]}, "run_times": {"this_property": ["HSE06 single point with band energies (60 atoms, 6 k-points, bands at 5 k-points, spin-polarised): 2.7 min on 32 vCPUs (Intel Xeon).", "PBEsol+U single point (60 atoms, 6 k-points, spin-polarised): 53 s on 4 vCPUs (Intel Xeon).", "HSE06 single point (60 atoms, 6 k-points, spin-polarised): 88 s on 32 vCPUs (Intel Xeon).", "Together these used 2.3 vCPU-hours."]}}